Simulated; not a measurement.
{"formula": "RbTlNiBr6", "space_group": "P312", "property": "electric field gradients and quadrupole couplings", "method": {"name": "r²SCAN+U+rVV10 (U = 2.4 eV on Ni)", "program": "our DFT code", "known_error": "In our tests on 74 crystals, none a known magnet or with a U, 83 quadrupole couplings lay typically 10% from the measured ones, but small ones can be far off, and in four salts with nearly degenerate d orbitals Fe's Mössbauer splittings were mostly 1.6 to 3 times too large."}, "notes": ["The gradients are for atoms at rest. Vzz is the tensor's principal value of largest size. A coupling is the size of eQVzz/h, for the isotope's tabulated quadrupole moment Q (Stone, IAEA, INDC(NDS)-0833, 2021).", "Spin–orbit coupling is left out, which can move the gradients at and beside Tl. In our tests it moved some heavy elements' by next to nothing, and Bi's in Bi₂Se₃ by over half.", "The gradient at Ni is less sure than the known error says. In our repeats of gradients over 0.3 × 10²¹ V/m² that passed our other checks, our DFT code's and VASP's sizes differed by over a quarter at 17 of 48 sites of Ni and 12 of 44 of Ir, against 4% of all others.", "We haven't compared a gradient at Tl with measurement, so the known error doesn't cover it.", "The gradients are those of the magnetic state, whose order, uneven filling of the orbitals or slight distortion can give a site a gradient or an asymmetry that the structure's symmetry forbids. Where it makes a site's atoms differ, the largest is given. An NQR line leaves out the hyperfine field of that order, which would split it.", "The remaining notes are on the crystal's structure and ground state.", "In our tests on five chlorides and bromides, the gap in r²SCAN with a U was up to 1.5 eV too narrow.", "With spin–orbit coupling a gap in r²SCAN+U+rVV10 is usually too narrow, so it needn't be nearer the real one than the gap without.", "r²SCAN+U+rVV10 can choose the wrong magnetic order, or give one to a crystal that really has none."], "caution": "The crystal's structure or ground state is in some doubt; see the notes after the results.", "values": {"sites": {"Rb": {"Vzz_1e21_V_per_m2": -2.88, "asymmetry": 0.0, "isotope": "87Rb", "quadrupole_coupling_size_MHz": 9.28, "highest_NQR_line_MHz": 4.64}, "Tl": {"Vzz_1e21_V_per_m2": 2.33, "asymmetry": 0.0}, "Ni": {"Vzz_1e21_V_per_m2": 0.29, "asymmetry": 0.0, "isotope": "61Ni", "quadrupole_coupling_size_MHz": 1.15, "highest_NQR_line_MHz": 0.573}, "Br": {"Vzz_1e21_V_per_m2": -25.3, "asymmetry": 0.75, "Vzz_axis": "at 89° to its shortest bond (to Ni)", "isotope": "79Br", "quadrupole_coupling_size_MHz": 189, "highest_NQR_line_MHz": 103}}}, "structure": {"cell": {"a": 6.845, "c": 7.558}, "sites": [["Rb", "1a", 0, 0, 0], ["Tl", "1d", "1/3", "2/3", 0.5], ["Ni", "1f", "2/3", "1/3", 0.5], ["Br", "6l", 0.376, 0.0217, 0.2984]], "relaxed_in": "r²SCAN+U+rVV10 (U = 2.4 eV on Ni)", "starting_structure": "a calculated one from the Alexandria database"}, "ground_state": {"method": "r²SCAN+U+rVV10", "program": "our DFT code", "energy_above_hull_meV_per_atom": 42, "magnetic_order": "ferromagnetic", "kind_of_order_is_decided_in_this_method": false}, "notes_on_the_results": {"notes": ["By Löwdin's projections, Br's p orbital along the axis of Vzz holds 1.96 electrons, and the two across it 1.74 each on average. These counts move charge from anions to cations, so they compare only between sites with like neighbours, and to about 0.03 electron. In our tests such counts followed large changes of a gradient, but not always those of about 10%.", "The remaining notes are on the crystal's structure and ground state.", "The magnetic order is undecided, since the lowest states are too close to rank with confidence."]}, "run_times": {"this_property": ["Our DFT code, r²SCAN+U+rVV10 single point with electric field gradients (9 atoms, 180 k-points, spin-polarised): 42 s on 16 vCPUs (Intel Xeon).", "Our DFT code, r²SCAN+U+rVV10 single point (9 atoms, 180 k-points, spin-polarised): 40 s on 16 vCPUs (Intel Xeon).", "Together these used 22 vCPU-minutes."]}}